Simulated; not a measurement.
{"formula": "MgCdSe2", "space_group": "R3m", "property": "point defect", "of": {"defect": "interstitial H"}, "method": {"name": "HSE06 supercell at one k-point, with the atoms held where r²SCAN+rVV10 left them after a search in PBEsol, and corrected for its size", "program": "VASP 6.6.1, with our DFT code for the band gap and the permittivities, and pydefect 0.10.1 for the correction", "known_error": "Hydrogen's levels were 0.09 eV from measured ones on average in eight semiconductors."}, "notes": ["Charges from +1 to −1 were calculated, in a supercell of 48 atoms whose images lie 11.3 Å apart. There, at one mean-value k-point, away from Γ, VASP relaxed twelve defect structures with PBEsol, and then, with r²SCAN+rVV10, the best at each charge that the defect held. A relaxation stops, often at its first step in the second functional, once it is predicted to gain under 4 meV more in the first or 8 meV in the second, and that gain is counted. One that runs out of steps may have up to 50 meV left. The size correction (after Kumagai and Oba) uses a static permittivity of 7.9 to 8.1 by axis.", "Only its likeliest places were calculated, so a lower one may have been missed. Only the nearest neighbours are listed, so longer bonds may be left out.", "The remaining notes are on the crystal's structure and ground state.", "The gap in r²SCAN+rVV10 is typically 20 to 30% too narrow, by our tests."], "caution": "Some of these results are doubtful; see the notes after them.", "structure": {"cell": {"a": 4.256, "c": 20.802}, "sites": [["Mg", "3a", 0, 0, 0], ["Cd", "3a", 0, 0, 0.4979], ["Se", "3a", 0, 0, 0.3709], ["Se", "3a", 0, 0, 0.8768]], "relaxed_in": "r²SCAN+rVV10", "starting_structure": "a calculated one from the Alexandria database"}, "values": {"host_band_gap_eV": 2.31, "stable_charges": [1, -1], "transition_levels": [{"charges": "+1/-1", "above_valence_band_eV": 1.64, "below_conduction_band_eV": 0.67}]}, "ground_state": {"method": "r²SCAN+rVV10", "program": "our DFT code", "energy_above_hull_meV_per_atom": 15, "magnetic_order": "none"}, "notes_on_the_results": {"notes": ["VASP then ran HSE06 on three of the defect's structures and on the perfect cell, with the atoms held. Those are the states that were stable in r²SCAN or might become so, and the hybrid hasn't tested any other charge. The valence-band top is the perfect cell's highest level, moved by r²SCAN's step from its k-point to the true top, and the gap of 2.3 eV is HSE06's by our DFT code.", "As the Fermi level rises through the gap, the defect's charge goes from +1 to −1. (+1/−1) lies 1.64 eV above the valence-band top and 0.67 eV below the conduction-band bottom. It takes more than one electron at once (negative U), and there the charge 0 lies 0.63 eV higher by a hydrogen-like estimate.", "Counting from the valence-band top, the study from r²SCAN+rVV10's energies, in the same gap, has (+1/−1) at 1.53 eV.", "At a charge of +1, it has 1 Se at 1.45 Å. At a charge of −1, it has 3 Mg at 2.03 Å.", "Another form of this crystal is 1 meV per atom lower, so this one may be unstable to a distortion that this supercell can't hold."]}, "run_times": {"this_property": ["Our DFT code, r²SCAN single point, 2 runs (4 atoms): 6 s (108 k-points) and 9 s (392 k-points) on 4 vCPUs (AMD EPYC).", "Our DFT code, r²SCAN single point with band energies, 3 runs (4 atoms): from 6 s (108 k-points, bands at 3 k-points) to 9 s (108 k-points, bands at 68 k-points) on 4 vCPUs, summing to 21 s.", "Our DFT code, HSE06 single point (4 atoms, 108 k-points): 11 s on 16 vCPUs (Intel Xeon).", "Our DFT code, r²SCAN DFPT Γ-point phonons, permittivity and Born charges with their ground state (4 atoms, 196 k-points, further k-points of its own for the field's response): 69 s on 4 vCPUs (Intel Xeon).", "pydefect, finite-size charge corrections, 14 runs: 1 to 3 s each on 4 vCPUs, summing to 28 s.", "Its runs, timed or not, include those on the perfect crystal, and the semilocal search for the defect's structures."]}}